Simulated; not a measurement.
{"formula": "Li2BeSiTe4", "space_group": "I-4", "property": "band gap under pressure", "method": {"name": "r²SCAN+rVV10, from cells of slightly less and more volume with the shape and atoms relaxed, at 0 K", "program": "dft", "known_error": "In our tests of r²SCAN on nine mostly stiff crystals without moments, the gap's dE/d ln V was on average 1.0 eV from the measured one and its dE/dP 7 meV per GPa, though a soft crystal's error per GPa can be many times that."}, "notes": ["The slopes leave out spin–orbit coupling, which can change them.", "The remaining notes are on the crystal's structure and ground state.", "The gap in r²SCAN+rVV10 is typically 20 to 30% too narrow, by our tests.", "With spin–orbit coupling a gap in r²SCAN+rVV10 is usually too narrow, so it needn't be nearer the real one than the gap without."], "values": {"gap_slope_with_pressure_meV_per_GPa": -53.6, "gap_slope_with_log_volume_eV": 1.85, "least_direct_gap_slope_with_log_volume_eV": 2.94, "hydrostatic_bulk_modulus_GPa": 34.6}, "structure": {"cell": {"a": 6.278, "c": 10.99}, "sites": [["Li", "2a", 0, 0, 0], ["Li", "2c", 0, 0.5, 0.25], ["Be", "2b", 0, 0, 0.5], ["Si", "2d", 0, 0.5, 0.75], ["Te", "8g", 0.2149, 0.2483, 0.6195]], "relaxed_in": "r²SCAN+rVV10", "starting_structure": "a calculated one from the Alexandria database"}, "ground_state": {"method": "r²SCAN+rVV10", "program": "dft", "energy_above_hull_meV_per_atom": 7, "band_gap_eV": 1.72, "band_gap_with_spin_orbit_eV": 1.53, "magnetic_order": "none"}, "notes_on_the_results": {"notes": ["With 2% less and more volume (steps of 0.02 in ln V), and the shape and atoms relaxed, the pressure changes by +0.72 and −0.66 GPa, which is a bulk modulus of 34.6 GPa. Each 1% of volume changes a by 0.36% and c by 0.27%.", "The r²SCAN+rVV10 gap changes by −38 meV when squeezed and by +36 meV when stretched, so dE/d ln V is 1.85 eV and dE/dP is −53.6 meV per GPa.", "The least direct gap changes by −60 meV when squeezed and by +58 meV when stretched, so its dE/d ln V is 2.94 eV and its dE/dP is −85.0 meV per GPa."]}, "run_times": {"this_property": ["r²SCAN+rVV10 relaxation in a fixed cell, 5 runs (8 atoms, 200 k-points): from 8 s (1 step) to 18 s (3 steps) on 16 vCPUs (Intel Xeon), summing to 65 s.", "r²SCAN+rVV10 single point with band energies, 3 runs (8 atoms, 4×4×4 k-mesh, bands at 44 k-points): 13 s each on 4 vCPUs (Intel Xeon), summing to 39 s.", "Together these used 20 vCPU-minutes."]}}